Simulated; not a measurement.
{"material": "Fm-3m ZrC(100) on P6₃/m Nb₃Se₄(10-10)", "family": "joints between two conductors", "design": {"substrate": "Nb3Se4", "film": "ZrC", "fit": 1}, "method": "One abrupt interface between two stoichiometric slabs in vacuum, at 0 K, with the film strained to the substrate. Indices are on the axes of each space group's standard setting. Each crystal was relaxed beforehand in r²SCAN+rVV10 in VASP. The learned potential PET-MAD ranked its faces and endings, and with D3 chose the arrangement, and but for magnetic metals and some other magnets set the film's thinning and inner displacements and each slab's far face, which DFT holds as they are. r²SCAN+rVV10 in our DFT code (PAW, 480 eV, dipole correction) relaxed up to 6 Å on each side of the interface, and the same atoms of each slab alone, for up to three pairs of endings. The values are those of the pair with the highest work of separation less the cost of its two cuts, which is the potential's less what the bare slabs gain in DFT.", "check_against_measurements": {"summary": "The works were compared with published values for 30 pairs. The 6 pairs of solid elements, whose values rest on estimated surface energies, were 0.27 J/m² off (root mean square), but the 24 of a metal on a carbide, nitride or boride, mostly measured as liquid drops and then raised by 28% (the median by which the solid metals' calculated surface energies exceed their liquids' measured surface tensions), were 1.3 J/m² too high on average, and their differences hardly beat predicting none (1.15 against 1.26 J/m²). The work functions of 41 faces, nearly all of elements, were 0.31 eV off, and 0.11 eV too low on average. Works between other compounds, and the distance, are unchecked. About a fifth of the library was added after this comparison: most of its magnets, ordered alloys and semimetals, every crystal of over 24 atoms, and those with Pr, Nd or a noble gas.", "properties": {"work of separation": {"bar": "missed, with an error in a change of 1.18 J/m², against a bar of 0.45 and 1.44 for predicting no change", "least_change_taken_as_resolved": "1.45 J/m²"}, "contact potential": {"bar": "missed, with an error in a change of 0.41 eV, against a bar of 0.30 and 0.82 for predicting no change", "least_change_taken_as_resolved": "0.45 eV"}}}, "warnings": ["Nothing tests how far the two crystals would react in time, or whether this interface could be grown. Other faces, endings or oxygen contents can give very different values."], "substrate": {"formula": "Nb3Se4", "space_group": "P6_3/m", "lattice_lengths_A": [10.063, 10.063, 3.47], "face": "(10-10)", "cells_in_the_ending": 1, "outer_planes_before_relaxing": "Nb, Se at 0.4 Å, Se at 1.5 Å, Nb at 1.9 Å", "on_the_relaxed_bare_face": "each element's outermost atom lies at a depth of 0.0 Å for Nb and 0.1 Å for Se", "bare_work_function_eV": 3.67}, "film": {"formula": "ZrC", "space_group": "Fm-3m", "lattice_lengths_A": [4.705, 4.705, 4.705], "face": "(100)", "cells_in_the_ending": 1, "outer_planes_before_relaxing": "ZrC, ZrC at 2.4 Å", "on_the_relaxed_bare_face": "each element's outermost atom lies at a depth of 0.0 Å for C and 0.1 Å for Zr", "note": "The lattice lengths are the unstrained crystal's, and the bare levels the strained film's.", "bare_work_function_eV": 4.2}, "fit": "3 cells of ZrC(100) on 1 of Nb₃Se₄(10-10), with [011] along [0001], in 34.9 Å² and 58 atoms; the film is strained by +4.3% and +0.8% in the plane and −0.9% along its normal", "values": {"work_of_separation_J_per_m2": 1.77, "shortest_distance_across_A": 2.1, "contact_potential_eV": 0.53}, "standard_errors": {}, "definitions": {"work_of_separation_J_per_m2": "The energy to part the interface into two relaxed slabs, with the film still strained.", "shortest_distance_across_A": "The shortest distance between an atom of the substrate and one of the film.", "contact_potential_eV": "The film's work function less the substrate's, on the bare faces that join."}, "search": ["the learned potential PET-MAD, with D3's dispersion, relaxed 32 placings of 2 pairs of endings, and has a work of separation of 1.97 J/m² for this one", "Nb₃Se₄ ends, before relaxing and in one cell of its face, in Nb, Se at 0.4 Å, Se at 1.5 Å, Nb at 1.9 Å", "ZrC ends, before relaxing and in one cell of its face, in ZrC, ZrC at 2.4 Å"], "other_endings": ["in the same DFT with Nb₃Se₄ ending in Se, Se₂ at 0.5 Å, Nb at 0.9 Å, Nb₂ at 1.9 Å, which ranks 0.75 J/m² behind: contact potential −0.82 eV and work of separation 1.00 J/m², with a bare work function of 5.02 eV for Nb₃Se₄ and Zr–Se nearest across (its joined cell's furthest atom, of Se, moved 0.19 Å)"], "bonding": "shortest distance across 2.10 Å (C–Nb, the film's atom first); contacts within 1.17 times their covalent radii and 0.7 Å of both atoms' shortest: C–Nb 2.9 per nm² at 2.10 Å, Zr–Se 5.7 per nm² at 3.20 Å", "structure": {"cell_A": [[3.47, 0.0, 0.0], [0.0, 10.063, 0.0], [0.0, 0.0, 40.32]], "symbols": "Se Se Se Nb Nb Nb Nb Se Se Se Nb Se Se Nb Se Se Se Nb Nb Nb Nb Se Se Se Nb Se Se Nb Zr C Zr C Zr C Zr C Zr C Zr C Zr C Zr C Zr C Zr C Zr C Zr C Zr C Zr C Zr C", "substrate_atoms": 28, "positions_from_the_learned_potential_A": [[0.87, 1.86, 6.5], [2.6, 4.97, 6.83], [2.6, 8.7, 7.03], [0.87, 6.86, 7.58], [2.6, 1.25, 8.29], [0.87, 3.58, 8.43], [2.6, 7.92, 9.55], [0.87, 6.02, 9.96], [0.87, 9.98, 9.88], [2.6, 2.94, 10.25], [2.6, 0.67, 11.85], [2.6, 8.15, 12.26], [0.87, 1.92, 13.3], [0.87, 9.4, 13.71], [0.87, 7.04, 15.22], [2.6, 0.0, 15.68], [2.6, 3.93, 15.74], [0.87, 2.05, 16.1], [2.6, 6.41, 17.02], [0.87, 8.67, 17.24], [2.6, 2.97, 18.17], [0.87, 1.1, 18.53], [0.87, 5.01, 18.58], [2.6, 8.06, 19.04], [2.6, 5.71, 20.51], [2.6, 3.14, 21.09], [0.87, 7.05, 21.85], [0.87, 4.53, 22.4], [2.6, 9.84, 33.75], [0.87, 8.16, 33.82], [0.87, 8.17, 31.49], [2.6, 9.84, 31.52], [2.6, 9.84, 29.19], [0.87, 8.16, 29.19], [0.87, 8.16, 26.9], [2.6, 9.85, 26.86], [2.6, 9.83, 24.65], [0.87, 8.21, 24.63], [2.6, 6.49, 33.75], [0.87, 4.81, 33.82], [0.87, 4.81, 31.49], [2.6, 6.48, 31.52], [2.6, 6.49, 29.19], [0.87, 4.81, 29.19], [0.87, 4.82, 26.84], [2.6, 6.47, 26.8], [2.6, 6.58, 24.57], [0.87, 4.79, 24.48], [2.6, 3.13, 33.75], [0.87, 1.45, 33.82], [0.87, 1.46, 31.49], [2.6, 3.13, 31.52], [2.6, 3.13, 29.19], [0.87, 1.46, 29.19], [0.87, 1.46, 26.9], [2.6, 3.14, 26.84], [2.6, 3.02, 24.63], [0.87, 1.45, 24.56]], "relaxed_positions_A": [[0.87, 1.86, 6.5], [2.6, 4.97, 6.83], [2.6, 8.7, 7.03], [0.87, 6.86, 7.58], [2.6, 1.25, 8.29], [0.87, 3.58, 8.43], [2.6, 7.92, 9.55], [0.87, 6.02, 9.96], [0.87, 9.98, 9.88], [2.6, 2.94, 10.25], [2.6, 0.67, 11.85], [2.6, 8.15, 12.26], [0.87, 1.92, 13.3], [0.87, 9.4, 13.71], [0.87, 7.04, 15.22], [2.6, 0.0, 15.68], [2.6, 3.93, 15.74], [0.87, 2.05, 16.1], [2.6, 6.41, 17.02], [0.87, 8.69, 17.24], [2.6, 2.99, 18.18], [0.87, 1.12, 18.55], [0.87, 5.03, 18.6], [2.6, 8.08, 19.03], [2.6, 5.76, 20.53], [2.6, 3.14, 21.12], [0.87, 7.11, 21.89], [0.87, 4.56, 22.39], [2.6, 9.8, 33.74], [0.86, 8.12, 33.81], [0.86, 8.13, 31.48], [2.6, 9.8, 31.51], [2.6, 9.8, 29.18], [0.86, 8.13, 29.18], [0.87, 8.11, 26.86], [2.6, 9.82, 26.84], [2.6, 9.82, 24.63], [0.87, 8.2, 24.62], [2.6, 6.45, 33.74], [0.86, 4.77, 33.81], [0.86, 4.77, 31.48], [2.6, 6.45, 31.51], [2.6, 6.45, 29.18], [0.86, 4.77, 29.18], [0.86, 4.79, 26.84], [2.6, 6.45, 26.8], [2.6, 6.52, 24.52], [0.87, 4.75, 24.48], [2.6, 3.1, 33.74], [0.86, 1.41, 33.81], [0.86, 1.42, 31.48], [2.6, 3.09, 31.51], [2.6, 3.1, 29.18], [0.86, 1.42, 29.18], [0.86, 1.41, 26.88], [2.6, 3.1, 26.82], [2.6, 3.02, 24.62], [0.87, 1.42, 24.57]], "largest_force_eV_per_A": 0.024}, "run_times": ["structure search with the learned potential PET-MAD and D3 (58 atoms): 137 s on 16 vCPUs (AMD EPYC).", "r²SCAN+rVV10 relaxation of a slab in our DFT code, 5 runs (28 to 58 atoms): 32 to 142 s each on 16 vCPUs (AMD EPYC).", "r²SCAN+rVV10 single point of a slab in our DFT code, 5 runs (28 to 58 atoms): 30 to 105 s each on 16 vCPUs (AMD EPYC)."]}